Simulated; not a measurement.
{"formula": "VRh6Zn", "space_group": "P4/mmm", "property": "relaxed structure and formation energy", "method": {"name": "r²SCAN", "program": "dft", "known_error": "On alloys and other crystals with few anions or none in our tests, it missed measured formation enthalpies by 0.05 eV per atom and volumes by 1.5% on average. Its competing phases and elements may have used any of our builds. Put on one zero, their energies agreed within 0.13 meV per atom in nine of ten, but about one magnetic run in fifty ended in another state."}, "notes": ["A learned potential took the relaxation's first steps, and DFT finished it. No distortion of lower symmetry was looked for, except any that an order of spins or orbitals brings, so the crystal may be unstable against one.", "The hull is built from a list of measured and predicted phases of these elements, in the same method. Most of those were relaxed by a learned potential and then loosely by DFT, which in a few left the potential's cell as it was.", "In our tests the cohesive energies of 22 transition metals missed by 0.4 eV per atom on average, and a compound carries its elements' errors in proportion.", "The states at the Fermi level are averaged over about 0.1 eV.", "A label such as Rh1 counts that element's sites, in the structure's order.", "The formation energy is relative to bcc V, fcc Rh and hcp Zn.", "Our list of phases has no other structure of this formula, so none was compared."], "structure": {"cell": {"a": 3.781, "c": 7.584}, "sites": [["V", "1a", 0, 0, 0], ["Rh", "1c", 0.5, 0.5, 0], ["Rh", "1d", 0.5, 0.5, 0.5], ["Rh", "4i", 0, 0.5, 0.2428], ["Zn", "1b", 0, 0, 0.5]], "relaxed_in": "r²SCAN", "before_relaxation": {"source": "a calculated one from the Alexandria database", "space_group": "P4/mmm", "cell": {"a": 3.815, "c": 7.687}, "sites": [["V", "1a", 0, 0, 0], ["Rh", "1c", 0.5, 0.5, 0], ["Rh", "1d", 0.5, 0.5, 0.5], ["Rh", "4i", 0, 0.5, 0.2424], ["Zn", "1b", 0, 0, 0.5]]}}, "values": {"formation_energy_eV_per_atom": -0.299, "energy_above_hull_meV_per_atom": 28, "cohesive_energy_eV_per_atom": 5.15, "band_gap_eV": 0.0, "states_at_fermi_level_per_eV_per_atom": 1.06, "unenhanced_sommerfeld_coefficient_mJ_per_K2_per_mol_of_atoms": 2.5, "density_g_per_cm3": 11.24, "volume_Å3_per_atom": 13.55, "magnetic_order": "none", "dimensions_of_bonding": 3, "is_polar": false, "nearest_neighbours_Å": {"Rh–Rh": 2.64, "V–Rh": 2.64, "Rh–Zn": 2.67}, "neighbours": {"V": "12 Rh (8 at 2.64 and 4 at 2.67 Å) [cuboctahedron]", "Rh1": "8 Rh at 2.64 Å and 4 V at 2.67 Å [cuboctahedron]", "Rh2": "4 Zn at 2.67 Å and 8 Rh at 2.72 Å [cuboctahedron]", "Rh3": "2 V at 2.64 Å, 8 Rh (2 at 2.64, 4 at 2.67 and 2 at 2.72 Å) and 2 Zn at 2.72 Å [cuboctahedron]", "Zn": "12 Rh (4 at 2.67 and 8 at 2.72 Å) [cuboctahedron]"}, "shortest_distances_of_other_pairs_Å": {"V–V": 3.78, "Zn–Zn": 3.78, "V–Zn": 3.79}, "lowest_mixture_of_other_formulas": [{"formula": "VRh5", "space_group": "Cmmm", "share_of_atoms": 0.6, "formation_energy_eV_per_atom": -0.291, "structure_is_from": "OQMD"}, {"formula": "VRh6Zn5", "space_group": "Cmmm", "share_of_atoms": 0.3, "formation_energy_eV_per_atom": -0.51, "structure_is_from": "Alexandria"}, {"formula": "Rh", "share_of_atoms": 0.1}], "energy_above_that_mixture_meV_per_atom": 28}, "notes_on_the_results": {"notes": ["No lower state came from starting with parallel or opposed spins."]}, "run_times": {"relaxation_and_ground_state": ["The learned potential PET-OMat, first guess at the structure, which DFT may not use (8 atoms): 8 s on 4 vCPUs (AMD EPYC).", "r²SCAN single point, 15 runs: from 7 s (8 atoms, 432 k-points, light settings) to 25 s (16 atoms, 216 k-points, spin-polarised, light settings) on 4 vCPUs (AMD EPYC), summing to 3.5 min.", "r²SCAN single point, 3 runs (16 atoms, spin-polarised, light settings): from 12 s (256 k-points) to 21 s (216 k-points) on 16 vCPUs (AMD EPYC), summing to 46 s.", "r²SCAN relaxation (8 atoms, 384 k-points, 6 steps): 18 s on 4 vCPUs (AMD EPYC).", "r²SCAN single point with band energies (8 atoms, 432 k-points, bands at 175 k-points): 19 s on 4 vCPUs (AMD EPYC).", "Together these used 29 vCPU-minutes."]}}